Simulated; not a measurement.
{"material": "amorphous Sn₄₇Ga₂₅Zn₂₃In₅ oxide", "nominal_atomic_percent": {"Ga": 9.54, "In": 1.91, "O": 61.83, "Sn": 17.94, "Zn": 8.78}, "how_its_cells_were_made": "The learned potential PET-MAD-S 1.6 cooled 6 melts of about 101 atoms (starting temperature 3300 to 3800 K) at 72 to 83 K/ps, with its pressure corrected to DFT's, to 45% of their starting temperature, and then to 300 K in a few ps. VASP, in r²SCAN+rVV10 without spin, then relaxed each glass's atoms and volume at 0 K. Springs kept the hot anions from pairing. So fast a quench leaves more disorder than a real glass has, and the composition may really crystallise or unmix.", "cell": "Number 2 of 6. One cell's values scatter about the glass's.", "atoms_in_the_cell": {"Ga": 10, "In": 2, "O": 63, "Sn": 18, "Zn": 9}, "structure": {"method": "A learned potential's quench, last relaxed in r²SCAN+rVV10 by our DFT code.", "cubic_cell_side_angstrom": 10.754, "positions_angstrom": {"Ga": [[7.61, 3.77, 7.85], [9.42, 2.26, 10.08], [8.65, 5.23, 2.58], [5.23, 7.32, 2.87], [8.54, 10.08, 5.98], [5.32, 10.6, 2.17], [3.09, 0.9, 7.25], [4.87, 2.07, 4.7], [0.32, 10.26, 8.14], [5.71, 3.29, 2.02]], "In": [[0.23, 0.0, 0.99], [0.47, 4.85, 0.38]], "O": [[2.15, 0.51, 5.71], [4.35, 8.99, 3.11], [4.4, 5.24, 8.28], [6.86, 7.69, 2.27], [5.34, 3.96, 0.04], [9.52, 1.47, 0.98], [3.26, 2.62, 7.94], [9.78, 6.72, 3.27], [1.2, 4.5, 2.43], [3.34, 8.51, 5.78], [7.76, 3.08, 10.14], [9.89, 9.33, 2.09], [2.4, 6.42, 7.07], [9.3, 0.91, 8.77], [1.82, 1.34, 0.78], [1.31, 1.06, 8.35], [8.57, 8.72, 4.78], [10.36, 10.36, 6.4], [4.04, 1.39, 10.11], [0.32, 3.08, 10.02], [9.17, 6.92, 7.16], [5.29, 8.17, 8.34], [1.23, 2.08, 3.65], [7.6, 5.73, 4.04], [4.92, 9.53, 0.66], [5.87, 6.53, 10.6], [9.34, 3.68, 3.45], [6.95, 4.6, 1.9], [6.42, 0.32, 9.12], [3.97, 3.5, 2.66], [7.7, 10.06, 0.55], [10.38, 9.58, 9.81], [3.89, 6.47, 1.59], [6.03, 1.61, 1.25], [1.2, 4.04, 7.41], [3.54, 10.14, 8.17], [4.05, 0.86, 3.37], [7.37, 5.4, 8.7], [3.01, 7.41, 9.84], [6.15, 2.71, 8.04], [0.74, 6.82, 0.94], [7.81, 9.34, 7.5], [10.46, 5.45, 5.49], [7.64, 3.86, 5.98], [1.62, 9.12, 0.89], [6.69, 6.64, 6.17], [6.85, 10.62, 3.12], [2.29, 4.63, 4.9], [7.93, 7.99, 9.69], [7.66, 0.95, 5.99], [4.63, 3.72, 5.7], [10.34, 2.43, 5.63], [4.72, 5.99, 4.05], [0.23, 6.13, 9.31], [9.13, 5.26, 0.76], [9.28, 0.71, 3.89], [9.43, 3.74, 8.06], [2.01, 7.07, 3.5], [1.33, 8.67, 8.15], [4.68, 0.78, 6.01], [2.56, 4.32, 10.55], [6.39, 2.81, 3.89], [1.33, 9.77, 3.72]], "Sn": [[2.99, 5.27, 3.02], [8.85, 6.79, 5.16], [3.37, 8.13, 7.8], [3.12, 4.44, 6.99], [0.92, 7.9, 10.0], [2.28, 2.37, 9.84], [4.11, 5.61, 10.22], [6.13, 4.98, 5.16], [3.25, 10.0, 4.5], [10.49, 5.41, 7.56], [7.26, 5.06, 10.7], [8.25, 10.01, 9.42], [5.87, 2.15, 9.96], [0.36, 0.6, 4.71], [0.5, 7.99, 2.56], [0.45, 3.87, 4.29], [7.1, 7.34, 8.0], [8.36, 2.35, 4.72]], "Zn": [[6.22, 0.89, 7.24], [4.72, 10.19, 9.64], [0.04, 2.4, 7.55], [7.96, 0.79, 1.82], [6.65, 8.3, 0.43], [8.1, 9.1, 2.89], [3.39, 8.38, 0.98], [2.63, 2.07, 2.33], [2.1, 6.97, 5.34]]}}, "density": {"method": "The volume that VASP's r²SCAN+rVV10 gave after the learned potential's quench.", "known_error": "It was 4% from the measured density (root mean square) in 45 oxide glasses and dense films.", "g_per_cm3": 6.22}, "thermal_conductivity": {"method": "Calculated by the harmonic theory of Allen and Feldman, in r²SCAN+rVV10 without spin, by our plane-wave PAW DFT code. That relaxed the cell's atoms again at its volume, to 0.003 eV/Å, and found its force constants by perturbation theory, at 500 eV and Γ. They were interpolated to 4×4×4 wavevectors, with the long-ranged forces of the Born charges. A mode's diffusivity sums its couplings to the others by the heat flux, and we gave that sum's delta function a Gaussian's standard deviation of 1 meV, which is four spacings of the lower half of the modes. The modes have Bose–Einstein statistics, and the structure is frozen at every temperature. Anharmonicity, the long free paths of sound waves, any electrons' heat and a film's interfaces are left out.", "known_error": "It usually reads low, and it failed its check on films. For about 55 bulk oxide glasses at room temperature, it gave a median 0.8 of the measured value, and 0.65 to 1.1 for eight in ten. About a quarter of those were measured as diffusivities, which we multiplied by our own heat capacities. For 19 oxide and nitride films the median was 0.8 too, but that range was 0.5 to 1.6, and it predicted the changes between one laboratory's films no better than assuming none. In–Zn and In–Ga–Zn oxides read 0.45 to 0.75, and no oxide of Hf or Zr could be checked. Other temperatures are nearly unchecked, and the cold values can be much lower still, as Si₃N₄'s was at 100 K.", "at_300_k_w_per_m_k": 0.86, "along_x_y_and_z_at_300_k_w_per_m_k": [0.865, 0.835, 0.88], "by_temperature_w_per_m_k": {"100 K": 0.47, "150 K": 0.627, "200 K": 0.734, "250 K": 0.808, "300 K": 0.86, "400 K": 0.924, "500 K": 0.96, "600 K": 0.981}}, "dielectric_response": {"method": "Perturbation theory in r²SCAN+rVV10 by our DFT code, on a shifted 2×2×2 mesh, with the ions' part from the harmonic modes at Γ. One soft mode can dominate that part in a cell.", "known_error": "These weren't themselves checked against measurements. In 356 oxide cells both constants were a median 2% above those of a method in VASP, whose static constant erred by about 25% against measured oxides. That one was 1.6 to 1.8 times too high for five of nine films with much La or Zr, and only 0.4 to 0.6 of the four highest measured constants, those of Nb₂O₅, SrTa₂O₆, LaLuO₃ and a bismuth borate.", "electronic_dielectric_constant": 4.19, "static_dielectric_constant": 14.7, "mean_born_charges_e": {"Ga": 3.03, "In": 3.37, "O": -2.07, "Sn": 4.09, "Zn": 2.17}}, "run_times": ["r²SCAN+rVV10 relaxation, perturbation theory with a field and Allen–Feldman sums in our DFT code (102 atoms): 692 s on 16 vCPUs (AMD EPYC)."]}